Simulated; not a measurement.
{"formula": "Li2IrO3", "space_group": "P-1", "property": "Bader charges", "method": {"name": "r²SCAN, with Bader's analysis of the density", "program": "our DFT code", "known_error": "In our tests on over 100 crystals, our DFT code's and VASP's mean charges of an element differed by 0.01 e in the median, and by about 0.3 e at most, in perchlorates, where our DFT code's match a calculation with all the electrons."}, "notes": ["A Bader charge is not an oxidation state: in a salt it's usually smaller, and in an alloy it also counts how the atoms share the space.", "Our own script averages the atoms' charges, and gives any maximum of the density on a bond between two like atoms of a non-metal or metalloid to those atoms.", "The values leave out spin–orbit coupling."], "caution": "The crystal's structure or ground state is in some doubt; see the notes after the results.", "structure": {"cell": {"a": 4.952, "b": 4.963, "c": 5.068, "alpha": 81.32, "beta": 71.82, "gamma": 64.43}, "sites": [["Li", "1a", 0, 0, 0], ["Li", "1f", 0.5, 0, 0.5], ["Li", "2i", 0.1515, 0.6838, 0.5028], ["Ir", "2i", 0.3464, 0.346, 0.998], ["O", "2i", 0.0729, 0.3467, 0.7792], ["O", "2i", 0.2692, 0.0051, 0.2212], ["O", "2i", 0.4084, 0.6799, 0.74]], "relaxed_in": "r²SCAN", "starting_structure": "a calculated one from the Open Quantum Materials Database"}, "values": {"mean_charges_e": {"Li": 0.9, "Ir": 1.64, "O": -1.15}, "mean_basin_volumes_Å3": {"Li": 2.8, "Ir": 11.8, "O": 11.9}}, "ground_state": {"method": "r²SCAN", "program": "our DFT code", "energy_above_hull_meV_per_atom": 0, "magnetic_order": "none"}, "notes_on_the_results": {"notes": ["The remaining notes are on the crystal's structure and ground state.", "The crystal's relaxation began in space group C2/m with 12 atoms in the primitive cell, and didn't keep that symmetry.", "In our tests on compounds of Rh, Ir, Pd, Pt or Au with oxygen or a halogen, so narrow a gap in r²SCAN was typically 45 to 65% narrower than HSE06's, which may itself be too wide."]}, "run_times": {"this_property": ["Our DFT code, r²SCAN single point with Bader charges (12 atoms, 392 k-points): 60 s on 4 vCPUs (Intel Xeon)."]}}